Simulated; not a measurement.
{"material": "amorphous Al₀.₉Mg₀.₁O₁.₄₅ on GaN", "family": "amorphous insulators on GaN and silicon carbide", "design": {"channel": "GaN", "host": "Al", "guest": "Mg", "share": 0.1, "nitrogen": 0}, "what": "one periodic stack of amorphous Al₀.₉Mg₀.₁O₁.₄₅ and GaN(0001), with two interfaces", "formula": "Al48Ga120Mg5H18N120O86", "method": "Quenched from the melt with the learned potential PET-MAD, and partly relaxed in r²SCAN with the channel's inner planes held. The barriers use this stack's line-up, HSE06 edges for the channel, and dielectric-dependent PBE0 edges for the vibrating glass. The channel is two mirrored halves, whose backs are capped with hydrogen and face each other across a gap.", "check_against_measurements": {"summary": "Barriers for holes were compared with 18 photoemission values from three groups, mostly of simple oxides on GaN. A change of insulator within one group's values was 0.63 eV off, against 1.03 eV for predicting no change, but among the metal oxides alone it was hardly better than predicting no change. Barriers for electrons failed the same check (1.6 eV off, no better than no change), and oxynitrides, the interface's own dipole and the other properties are unchecked.", "properties": {"barrier for holes": {"bar": "missed, with an error in a change of 0.63 eV, where 0.5 was allowed and predicting no change gives 1.03", "least_change_taken_as_resolved": "0.65 eV"}}, "failed": {"barrier for electrons": "an error in a change of 1.63 eV, against a bar of 0.50 and 1.60 for predicting no change"}}, "known_limit": "Against 12 measured cases on GaN and SiC, ten of this method's conduction edges were within about 0.8 eV, as often high as low. MgO's was about 3 eV too low, and that of an oxide of Al and Ti 1.5 eV too high. So a change in the barrier for electrons between insulators was no better than predicting none.", "caveats": ["By our own rule, a cell is partly crystallised if its cations' strongest Bragg peak is over half a perfect crystal's. Glassy ones have 0.15 to 0.4 of it, and some lie between.", "The hybrid's gaps of these glasses can miss those of real films by about 2 eV either way. Silica's is 9.9 eV against a measured 8.9 (Afanas'ev and Stesmans, 2000), and MgO's barriers on GaN are 2.3 eV for holes and 0.1 for electrons, against a measured 1.2 and 2.8 (Supardan and colleagues, 2019)."], "against_photoemission": "This very pair wasn't compared. In the check's Al₂O₃ on GaN, the insulator's conduction edge over the channel's valence edge is 0.13 eV above the median of 3 series of measurements (whose values span 0.8 eV), and the barrier for holes is within 0.1 eV of the median of 2 series of measurements (whose values span 0.8 eV). This design may miss by another amount.", "quench_ps": 13.8, "partly_crystallised": false, "strongest_bragg_peak_of_the_cations": 0.227, "barriers_ev": {"electrons": 2.336, "holes": 1.598}, "r2scan_gap_at_one_k_point_ev": 2.186, "largest_force_left_ev_angstrom": 0.122, "structure_from_learned_potential": {"lattice_angstrom": [[9.567, 5.524, 0.0], [-9.567, 5.524, 0.0], [0.0, 0.0, 45.481]], "sites_fractional": [["Ga", 0.9944, 0.4984, 0.6167], ["Ga", 0.1685, 0.834, 0.6169], ["Ga", 0.0057, 0.0042, 0.6159], ["Ga", 0.1712, 0.3334, 0.616], ["Ga", 0.3302, 0.6656, 0.6144], ["Ga", 0.3389, 0.1707, 0.6169], ["Ga", 0.5044, 0.5065, 0.6137], ["Ga", 0.6704, 0.8357, 0.6163], ["Ga", 0.5061, 0.0009, 0.6185], ["Ga", 0.6679, 0.3369, 0.6166], ["Ga", 0.8393, 0.6753, 0.6147], ["Ga", 0.8332, 0.1658, 0.6192], ["N", 0.1621, 0.6662, 0.6026], ["N", 0.3371, 0.001, 0.6046], ["N", 0.1722, 0.169, 0.6021], ["N", 0.3326, 0.5003, 0.6012], ["N", 0.4996, 0.832, 0.6027], ["N", 0.502, 0.3361, 0.6025], ["N", 0.6721, 0.6715, 0.6011], ["N", 0.8391, 0.0045, 0.6028], ["N", 0.6696, 0.1701, 0.6034], ["N", 0.8329, 0.5031, 0.6025], ["N", 0.0083, 0.8399, 0.6017], ["N", 0.0015, 0.3338, 0.6048], ["Ga", 0.1656, 0.6667, 0.5595], ["Ga", 0.3341, 1.0, 0.5605], ["Ga", 0.1675, 0.1668, 0.5594], ["Ga", 0.3329, 0.4998, 0.5589], ["Ga", 0.5004, 0.8335, 0.5598], ["Ga", 0.5003, 0.3333, 0.5595], ["Ga", 0.6676, 0.6679, 0.5589], ["Ga", 0.8342, 0.0009, 0.56], ["Ga", 0.6672, 0.1669, 0.5603], ["Ga", 0.833, 0.5002, 0.5595], ["Ga", 0.0015, 0.8345, 0.5592], ["Ga", 0.9997, 0.3328, 0.5605], ["N", 0.0, 0.5, 0.5457], ["N", 0.1667, 0.8333, 0.5457], ["N", 0.0, 0.0, 0.5457], ["N", 0.1667, 0.3333, 0.5457], ["N", 0.3333, 0.6667, 0.5457], ["N", 0.3333, 0.1667, 0.5457], ["N", 0.5, 0.5, 0.5457], ["N", 0.6667, 0.8333, 0.5457], ["N", 0.5, 0.0, 0.5457], ["N", 0.6667, 0.3333, 0.5457], ["N", 0.8333, 0.6667, 0.5457], ["N", 0.8333, 0.1667, 0.5457], ["Ga", 0.0, 0.5, 0.5027], ["Ga", 0.1667, 0.8333, 0.5027], ["Ga", 0.0, 0.0, 0.5027], ["Ga", 0.1667, 0.3333, 0.5027], ["Ga", 0.3333, 0.6667, 0.5027], ["Ga", 0.3333, 0.1667, 0.5027], ["Ga", 0.5, 0.5, 0.5027], ["Ga", 0.6667, 0.8333, 0.5027], ["Ga", 0.5, 0.0, 0.5027], ["Ga", 0.6667, 0.3333, 0.5027], ["Ga", 0.8333, 0.6667, 0.5027], ["Ga", 0.8333, 0.1667, 0.5027], ["N", 0.1667, 0.6667, 0.4886], ["N", 0.3333, 1.0, 0.4886], ["N", 0.1667, 0.1667, 0.4886], ["N", 0.3333, 0.5, 0.4886], ["N", 0.5, 0.8333, 0.4886], ["N", 0.5, 0.3333, 0.4886], ["N", 0.6667, 0.6667, 0.4886], ["N", 0.8333, 1.0, 0.4886], ["N", 0.6667, 0.1667, 0.4886], ["N", 0.8333, 0.5, 0.4886], ["N", 0.0, 0.8333, 0.4886], ["N", 1.0, 0.3333, 0.4886], ["Ga", 0.1667, 0.6667, 0.4456], ["Ga", 0.3333, 1.0, 0.4456], ["Ga", 0.1667, 0.1667, 0.4456], ["Ga", 0.3333, 0.5, 0.4456], ["Ga", 0.5, 0.8333, 0.4456], ["Ga", 0.5, 0.3333, 0.4456], ["Ga", 0.6667, 0.6667, 0.4456], ["Ga", 0.8333, 1.0, 0.4456], ["Ga", 0.6667, 0.1667, 0.4456], ["Ga", 0.8333, 0.5, 0.4456], ["Ga", 0.0, 0.8333, 0.4456], ["Ga", 1.0, 0.3333, 0.4456], ["N", 0.0, 0.5, 0.4315], ["N", 0.1667, 0.8333, 0.4315], ["N", 0.0, 0.0, 0.4315], ["N", 0.1667, 0.3333, 0.4315], ["N", 0.3333, 0.6667, 0.4315], ["N", 0.3333, 0.1667, 0.4315], ["N", 0.5, 0.5, 0.4315], ["N", 0.6667, 0.8333, 0.4315], ["N", 0.5, 0.0, 0.4315], ["N", 0.6667, 0.3333, 0.4315], ["N", 0.8333, 0.6667, 0.4315], ["N", 0.8333, 0.1667, 0.4315], ["Ga", 0.0, 0.5, 0.3885], ["Ga", 0.1667, 0.8333, 0.3885], ["Ga", 0.0, 0.0, 0.3885], ["Ga", 0.1667, 0.3333, 0.3885], ["Ga", 0.3333, 0.6667, 0.3885], ["Ga", 0.3333, 0.1667, 0.3885], ["Ga", 0.5, 0.5, 0.3885], ["Ga", 0.6667, 0.8333, 0.3885], ["Ga", 0.5, 0.0, 0.3885], ["Ga", 0.6667, 0.3333, 0.3885], ["Ga", 0.8333, 0.6667, 0.3885], ["Ga", 0.8333, 0.1667, 0.3885], ["N", 0.1667, 0.6667, 0.3744], ["N", 0.3333, 1.0, 0.3744], ["N", 0.1667, 0.1667, 0.3744], ["N", 0.3333, 0.5, 0.3744], ["N", 0.5, 0.8333, 0.3744], ["N", 0.5, 0.3333, 0.3744], ["N", 0.6667, 0.6667, 0.3744], ["N", 0.8333, 1.0, 0.3744], ["N", 0.6667, 0.1667, 0.3744], ["N", 0.8333, 0.5, 0.3744], ["N", 0.0, 0.8333, 0.3744], ["N", 1.0, 0.3333, 0.3744], ["H", 0.3333, 1.0, 0.352], ["H", 0.1667, 0.1667, 0.352], ["H", 0.3333, 0.5, 0.352], ["H", 0.5, 0.8333, 0.352], ["H", 0.6667, 0.6667, 0.352], ["H", 0.6667, 0.1667, 0.352], ["H", 0.8333, 0.5, 0.352], ["H", 0.0, 0.8333, 0.352], ["H", 1.0, 0.3333, 0.352], ["Ga", 0.0025, 0.4971, 0.0002], ["Ga", 0.1662, 0.8293, 0.0025], ["Ga", 0.9937, 0.9946, 0.9988], ["Ga", 0.1683, 0.3296, 0.9993], ["Ga", 0.3334, 0.6649, 0.0011], ["Ga", 0.333, 0.1663, 0.0001], ["Ga", 0.4966, 0.4931, 0.9998], ["Ga", 0.6618, 0.8348, 0.0022], ["Ga", 0.4988, 0.9964, 0.9982], ["Ga", 0.6674, 0.3328, 0.9988], ["Ga", 0.838, 0.6634, 0.9977], ["Ga", 0.8364, 0.1679, 0.0017], ["N", 0.1661, 0.6637, 0.0151], ["N", 0.3345, 0.0001, 0.0138], ["N", 0.1628, 0.1608, 0.0132], ["N", 0.3322, 0.4965, 0.0141], ["N", 0.4956, 0.8328, 0.0157], ["N", 0.4994, 0.3301, 0.0143], ["N", 0.6672, 0.6645, 0.0114], ["N", 0.8328, 0.9985, 0.0151], ["N", 0.665, 0.1636, 0.0127], ["N", 0.8359, 0.4986, 0.0139], ["N", 0.9982, 0.8314, 0.0137], ["N", 0.0041, 0.3323, 0.0149], ["Ga", 0.1665, 0.6658, 0.0575], ["Ga", 0.3344, 0.0006, 0.0569], ["Ga", 0.1659, 0.1658, 0.0566], ["Ga", 0.333, 0.4994, 0.057], ["Ga", 0.4991, 0.8338, 0.0577], ["Ga", 0.5002, 0.3328, 0.057], ["Ga", 0.6672, 0.666, 0.0562], ["Ga", 0.834, 0.0001, 0.0575], ["Ga", 0.6659, 0.1661, 0.0564], ["Ga", 0.8339, 0.5, 0.0567], ["Ga", 0.9991, 0.8331, 0.0568], ["Ga", 0.0012, 0.3337, 0.0573], ["N", 0.0, 0.5, 0.0712], ["N", 0.1667, 0.8333, 0.0712], ["N", 0.0, 0.0, 0.0712], ["N", 0.1667, 0.3333, 0.0712], ["N", 0.3333, 0.6667, 0.0712], ["N", 0.3333, 0.1667, 0.0712], ["N", 0.5, 0.5, 0.0712], ["N", 0.6667, 0.8333, 0.0712], ["N", 0.5, 0.0, 0.0712], ["N", 0.6667, 0.3333, 0.0712], ["N", 0.8333, 0.6667, 0.0712], ["N", 0.8333, 0.1667, 0.0712], ["Ga", 0.0, 0.5, 0.1142], ["Ga", 0.1667, 0.8333, 0.1142], ["Ga", 0.0, 0.0, 0.1142], ["Ga", 0.1667, 0.3333, 0.1142], ["Ga", 0.3333, 0.6667, 0.1142], ["Ga", 0.3333, 0.1667, 0.1142], ["Ga", 0.5, 0.5, 0.1142], ["Ga", 0.6667, 0.8333, 0.1142], ["Ga", 0.5, 0.0, 0.1142], ["Ga", 0.6667, 0.3333, 0.1142], ["Ga", 0.8333, 0.6667, 0.1142], ["Ga", 0.8333, 0.1667, 0.1142], ["N", 0.1667, 0.6667, 0.1283], ["N", 0.3333, 1.0, 0.1283], ["N", 0.1667, 0.1667, 0.1283], ["N", 0.3333, 0.5, 0.1283], ["N", 0.5, 0.8333, 0.1283], ["N", 0.5, 0.3333, 0.1283], ["N", 0.6667, 0.6667, 0.1283], ["N", 0.8333, 1.0, 0.1283], ["N", 0.6667, 0.1667, 0.1283], ["N", 0.8333, 0.5, 0.1283], ["N", 0.0, 0.8333, 0.1283], ["N", 1.0, 0.3333, 0.1283], ["Ga", 0.1667, 0.6667, 0.1713], ["Ga", 0.3333, 1.0, 0.1713], ["Ga", 0.1667, 0.1667, 0.1713], ["Ga", 0.3333, 0.5, 0.1713], ["Ga", 0.5, 0.8333, 0.1713], ["Ga", 0.5, 0.3333, 0.1713], ["Ga", 0.6667, 0.6667, 0.1713], ["Ga", 0.8333, 1.0, 0.1713], ["Ga", 0.6667, 0.1667, 0.1713], ["Ga", 0.8333, 0.5, 0.1713], ["Ga", 0.0, 0.8333, 0.1713], ["Ga", 1.0, 0.3333, 0.1713], ["N", 0.0, 0.5, 0.1854], ["N", 0.1667, 0.8333, 0.1854], ["N", 0.0, 0.0, 0.1854], ["N", 0.1667, 0.3333, 0.1854], ["N", 0.3333, 0.6667, 0.1854], ["N", 0.3333, 0.1667, 0.1854], ["N", 0.5, 0.5, 0.1854], ["N", 0.6667, 0.8333, 0.1854], ["N", 0.5, 0.0, 0.1854], ["N", 0.6667, 0.3333, 0.1854], ["N", 0.8333, 0.6667, 0.1854], ["N", 0.8333, 0.1667, 0.1854], ["Ga", 0.0, 0.5, 0.2284], ["Ga", 0.1667, 0.8333, 0.2284], ["Ga", 0.0, 0.0, 0.2284], ["Ga", 0.1667, 0.3333, 0.2284], ["Ga", 0.3333, 0.6667, 0.2284], ["Ga", 0.3333, 0.1667, 0.2284], ["Ga", 0.5, 0.5, 0.2284], ["Ga", 0.6667, 0.8333, 0.2284], ["Ga", 0.5, 0.0, 0.2284], ["Ga", 0.6667, 0.3333, 0.2284], ["Ga", 0.8333, 0.6667, 0.2284], ["Ga", 0.8333, 0.1667, 0.2284], ["N", 0.1667, 0.6667, 0.2425], ["N", 0.3333, 1.0, 0.2425], ["N", 0.1667, 0.1667, 0.2425], ["N", 0.3333, 0.5, 0.2425], ["N", 0.5, 0.8333, 0.2425], ["N", 0.5, 0.3333, 0.2425], ["N", 0.6667, 0.6667, 0.2425], ["N", 0.8333, 1.0, 0.2425], ["N", 0.6667, 0.1667, 0.2425], ["N", 0.8333, 0.5, 0.2425], ["N", 0.0, 0.8333, 0.2425], ["N", 1.0, 0.3333, 0.2425], ["H", 0.3333, 1.0, 0.2649], ["H", 0.1667, 0.1667, 0.2649], ["H", 0.3333, 0.5, 0.2649], ["H", 0.5, 0.8333, 0.2649], ["H", 0.6667, 0.6667, 0.2649], ["H", 0.6667, 0.1667, 0.2649], ["H", 0.8333, 0.5, 0.2649], ["H", 0.0, 0.8333, 0.2649], ["H", 1.0, 0.3333, 0.2649], ["Mg", 0.4132, 0.9449, 0.6947], ["Al", 0.0403, 0.313, 0.7707], ["O", 0.8014, 0.4496, 0.903], ["O", 0.6887, 0.8482, 0.6558], ["O", 0.3486, 0.3495, 0.7909], ["O", 0.0895, 0.0235, 0.8682], ["Al", 0.361, 0.5018, 0.775], ["Al", 0.4331, 0.7964, 0.7837], ["O", 0.8045, 0.2293, 0.8105], ["Al", 0.2083, 0.7381, 0.7437], ["O", 0.3119, 0.2349, 0.901], ["O", 0.2062, 0.9509, 0.9143], ["O", 0.4268, 0.1665, 0.756], ["O", 0.155, 0.6177, 0.7094], ["O", 0.0045, 0.3475, 0.9081], ["O", 0.551, 0.2342, 0.8106], ["O", 0.5008, 0.1442, 0.7041], ["O", 0.6655, 0.1235, 0.7579], ["O", 0.3536, 0.7813, 0.9089], ["O", 0.5131, 0.8438, 0.7013], ["O", 0.3707, 0.6208, 0.8033], ["O", 0.6592, 0.553, 0.9162], ["O", 0.6302, 0.1428, 0.8573], ["Al", 0.6549, 0.9605, 0.6772], ["Mg", 0.1783, 0.6625, 0.9403], ["O", 0.3505, 0.5372, 0.7043], ["Al", 0.7601, 0.4972, 0.9383], ["O", 0.2688, 0.8039, 0.7823], ["Al", 0.7216, 0.9566, 0.8785], ["Al", 0.3434, 0.5054, 0.6674], ["O", 0.8799, 0.1761, 0.9618], ["Mg", 0.8565, 0.6708, 0.8145], ["O", 0.5234, 0.4008, 0.7044], ["O", 0.9125, 0.395, 0.8539], ["O", 0.2727, 0.368, 0.8471], ["O", 0.5197, 0.6009, 0.8652], ["O", 0.7705, 0.0473, 0.7093], ["Al", 0.695, 0.7465, 0.7693], ["O", 0.4598, 0.9766, 0.9561], ["O", 0.7892, 0.86, 0.8607], ["Al", 0.4846, 0.8291, 0.9415], ["Al", 0.1723, 0.7531, 0.815], ["O", 0.6873, 0.3976, 0.7486], ["Al", 0.4872, 0.6991, 0.7228], ["O", 0.8611, 0.1039, 0.8593], ["O", 0.463, 0.4593, 0.9597], ["O", 0.1681, 0.3122, 0.957], ["Al", 0.2745, 0.0567, 0.7356], ["O", 0.7108, 0.7226, 0.8076], ["Al", 0.5105, 0.2757, 0.6808], ["O", 0.1841, 0.1274, 0.7122], ["O", 0.5239, 0.9908, 0.6577], ["Al", 0.4475, 0.6957, 0.8847], ["O", 0.6067, 0.8546, 0.7665], ["Al", 0.8159, 0.4473, 0.6819], ["O", 0.3211, 0.1559, 0.9584], ["Al", 0.6754, 0.6962, 0.8453], ["O", 0.8165, 0.1449, 0.6589], ["Al", 0.5284, 0.2235, 0.8501], ["O", 0.8582, 0.7248, 0.6536], ["Al", 0.0102, 0.8491, 0.6718], ["O", 0.8429, 0.5056, 0.802], ["Mg", 0.0177, 0.8419, 0.9395], ["O", 0.2775, 0.8236, 0.8473], ["Al", 0.4137, 0.2319, 0.7897], ["O", 0.7849, 0.3078, 0.7056], ["O", 0.0368, 0.4861, 0.9606], ["O", 0.2182, 0.3295, 0.6563], ["O", 0.5234, 0.5789, 0.7574], ["O", 0.5437, 0.8703, 0.8667], ["Al", 0.6285, 0.5253, 0.7309], ["O", 0.6497, 0.8894, 0.9642], ["Al", 0.1115, 0.9841, 0.8001], ["Al", 0.9575, 0.4553, 0.8911], ["O", 0.7601, 0.0068, 0.9133], ["O", 0.9553, 0.409, 0.7705], ["O", 0.6659, 0.3604, 0.6575], ["Al", 0.7004, 0.5033, 0.8821], ["Al", 0.7559, 0.0157, 0.7487], ["O", 0.3571, 0.7009, 0.748], ["Al", 0.8155, 0.0039, 0.9475], ["O", 0.1434, 0.8006, 0.6601], ["O", 0.8376, 0.9039, 0.7525], ["Al", 0.2365, 0.5126, 0.8311], ["O", 0.1102, 0.3453, 0.8077], ["Al", 0.6222, 0.2284, 0.7336], ["O", 0.128, 0.0046, 0.7613], ["Al", 0.2294, 0.7214, 0.8799], ["Al", 0.0073, 0.0217, 0.7375], ["Al", 0.4635, 0.9608, 0.8491], ["O", 0.9569, 0.1523, 0.7522], ["O", 0.2707, 0.1233, 0.8128], ["O", 0.5132, 0.9614, 0.8101], ["Al", 0.8072, 0.216, 0.8488], ["O", 0.6765, 0.3536, 0.9598], ["Mg", 0.6804, 0.6801, 0.6733], ["Al", 0.389, 0.3984, 0.8768], ["O", 0.0758, 0.6333, 0.8994], ["Al", 0.523, 0.5747, 0.9295], ["O", 0.0514, 0.3267, 0.7002], ["O", 0.7771, 0.617, 0.8537], ["O", 0.972, 0.5075, 0.6586], ["Al", 0.1394, 0.6392, 0.672], ["O", 0.3673, 0.4669, 0.9107], ["O", 0.8218, 0.5828, 0.7024], ["O", 0.5039, 0.5465, 0.6526], ["Al", 0.8608, 0.5012, 0.7639], ["O", 0.1715, 0.832, 0.9616], ["O", 0.2814, 0.6033, 0.8659], ["Al", 0.197, 0.174, 0.6746], ["O", 0.7819, 0.6485, 0.7563], ["O", 0.2649, 0.8992, 0.7238], ["O", 0.2032, 0.4215, 0.7534], ["Al", 0.8754, 0.2196, 0.6947], ["Al", 0.2436, 0.0663, 0.8849], ["O", 0.1112, 0.5738, 0.8209], ["O", 0.0251, 0.0709, 0.8146], ["O", 0.0166, 0.6633, 0.7493], ["Al", 0.9513, 0.0133, 0.8503], ["Al", 0.1986, 0.2463, 0.8176], ["O", 0.9827, 0.8708, 0.7093], ["O", 0.9446, 0.9577, 0.9582], ["Al", 0.9127, 0.7142, 0.7291], ["O", 0.3543, 0.1869, 0.6587], ["O", 0.549, 0.7359, 0.9184], ["O", 0.6392, 0.6857, 0.7131], ["Al", 0.6319, 0.1347, 0.7962], ["O", 0.5397, 0.3694, 0.8669], ["O", 0.0639, 0.0181, 0.6562], ["O", 0.8697, 0.657, 0.9569], ["Al", 0.3127, 0.3086, 0.9376], ["Al", 0.9394, 0.4265, 0.8125], ["O", 0.3486, 0.6854, 0.9613], ["O", 0.385, 0.0719, 0.8635], ["Al", 0.1798, 0.4712, 0.7182], ["Al", 0.0197, 0.3295, 0.9448], ["O", 0.2702, 0.6122, 0.6537], ["Al", 0.3114, 0.9944, 0.946], ["O", 0.0525, 0.8146, 0.8123]]}, "structure_after_r2scan": {"lattice_angstrom": [[9.567, 5.524, 0.0], [-9.567, 5.524, 0.0], [0.0, 0.0, 45.481]], "sites_fractional": [["Ga", 0.9947, 0.4989, 0.6169], ["Ga", 0.1676, 0.8341, 0.6173], ["Ga", 0.0054, 0.0043, 0.6163], ["Ga", 0.171, 0.3336, 0.6163], ["Ga", 0.3301, 0.6663, 0.6149], ["Ga", 0.3382, 0.1707, 0.6176], ["Ga", 0.5035, 0.5068, 0.6143], ["Ga", 0.6697, 0.8357, 0.617], ["Ga", 0.5054, 0.0012, 0.6189], ["Ga", 0.6675, 0.3372, 0.6171], ["Ga", 0.8385, 0.6756, 0.615], ["Ga", 0.8326, 0.1659, 0.6194], ["N", 0.1622, 0.6669, 0.6027], ["N", 0.3362, 0.0013, 0.6048], ["N", 0.172, 0.1693, 0.6024], ["N", 0.3321, 0.5009, 0.6014], ["N", 0.4995, 0.8325, 0.6029], ["N", 0.5014, 0.3362, 0.6028], ["N", 0.6711, 0.6717, 0.6013], ["N", 0.8386, 0.0043, 0.6031], ["N", 0.6692, 0.1706, 0.6035], ["N", 0.8327, 0.5034, 0.6027], ["N", 0.0081, 0.8403, 0.6018], ["N", 0.0015, 0.3341, 0.6048], ["Ga", 0.1657, 0.6668, 0.5597], ["Ga", 0.3341, 0.0001, 0.5608], ["Ga", 0.1676, 0.1669, 0.5597], ["Ga", 0.3329, 0.4999, 0.5591], ["Ga", 0.5004, 0.8336, 0.5601], ["Ga", 0.5002, 0.3334, 0.5598], ["Ga", 0.6675, 0.668, 0.5592], ["Ga", 0.8342, 0.0008, 0.5603], ["Ga", 0.6671, 0.167, 0.5606], ["Ga", 0.8329, 0.5002, 0.5598], ["Ga", 0.0015, 0.8346, 0.5594], ["Ga", 0.9997, 0.3327, 0.5607], ["N", 0.0, 0.5, 0.5457], ["N", 0.1667, 0.8333, 0.5457], ["N", 0.0, 0.0, 0.5457], ["N", 0.1667, 0.3333, 0.5457], ["N", 0.3333, 0.6667, 0.5457], ["N", 0.3333, 0.1667, 0.5457], ["N", 0.5, 0.5, 0.5457], ["N", 0.6667, 0.8333, 0.5457], ["N", 0.5, 0.0, 0.5457], ["N", 0.6667, 0.3333, 0.5457], ["N", 0.8333, 0.6667, 0.5457], ["N", 0.8333, 0.1667, 0.5457], ["Ga", 0.0, 0.5, 0.5027], ["Ga", 0.1667, 0.8333, 0.5027], ["Ga", 0.0, 0.0, 0.5027], ["Ga", 0.1667, 0.3333, 0.5027], ["Ga", 0.3333, 0.6667, 0.5027], ["Ga", 0.3333, 0.1667, 0.5027], ["Ga", 0.5, 0.5, 0.5027], ["Ga", 0.6667, 0.8333, 0.5027], ["Ga", 0.5, 0.0, 0.5027], ["Ga", 0.6667, 0.3333, 0.5027], ["Ga", 0.8333, 0.6667, 0.5027], ["Ga", 0.8333, 0.1667, 0.5027], ["N", 0.1667, 0.6667, 0.4886], ["N", 0.3333, 1.0, 0.4886], ["N", 0.1667, 0.1667, 0.4886], ["N", 0.3333, 0.5, 0.4886], ["N", 0.5, 0.8333, 0.4886], ["N", 0.5, 0.3333, 0.4886], ["N", 0.6667, 0.6667, 0.4886], ["N", 0.8333, 1.0, 0.4886], ["N", 0.6667, 0.1667, 0.4886], ["N", 0.8333, 0.5, 0.4886], ["N", 0.0, 0.8333, 0.4886], ["N", 1.0, 0.3333, 0.4886], ["Ga", 0.1667, 0.6667, 0.4456], ["Ga", 0.3333, 1.0, 0.4456], ["Ga", 0.1667, 0.1667, 0.4456], ["Ga", 0.3333, 0.5, 0.4456], ["Ga", 0.5, 0.8333, 0.4456], ["Ga", 0.5, 0.3333, 0.4456], ["Ga", 0.6667, 0.6667, 0.4456], ["Ga", 0.8333, 1.0, 0.4456], ["Ga", 0.6667, 0.1667, 0.4456], ["Ga", 0.8333, 0.5, 0.4456], ["Ga", 0.0, 0.8333, 0.4456], ["Ga", 1.0, 0.3333, 0.4456], ["N", 0.0, 0.5, 0.4315], ["N", 0.1667, 0.8333, 0.4315], ["N", 0.0, 0.0, 0.4315], ["N", 0.1667, 0.3333, 0.4315], ["N", 0.3333, 0.6667, 0.4315], ["N", 0.3333, 0.1667, 0.4315], ["N", 0.5, 0.5, 0.4315], ["N", 0.6667, 0.8333, 0.4315], ["N", 0.5, 0.0, 0.4315], ["N", 0.6667, 0.3333, 0.4315], ["N", 0.8333, 0.6667, 0.4315], ["N", 0.8333, 0.1667, 0.4315], ["Ga", 0.0, 0.5, 0.3885], ["Ga", 0.1667, 0.8333, 0.3885], ["Ga", 0.0, 0.0, 0.3885], ["Ga", 0.1667, 0.3333, 0.3885], ["Ga", 0.3333, 0.6667, 0.3885], ["Ga", 0.3333, 0.1667, 0.3885], ["Ga", 0.5, 0.5, 0.3885], ["Ga", 0.6667, 0.8333, 0.3885], ["Ga", 0.5, 0.0, 0.3885], ["Ga", 0.6667, 0.3333, 0.3885], ["Ga", 0.8333, 0.6667, 0.3885], ["Ga", 0.8333, 0.1667, 0.3885], ["N", 0.1667, 0.6667, 0.3744], ["N", 0.3333, 1.0, 0.3744], ["N", 0.1667, 0.1667, 0.3744], ["N", 0.3333, 0.5, 0.3744], ["N", 0.5, 0.8333, 0.3744], ["N", 0.5, 0.3333, 0.3744], ["N", 0.6667, 0.6667, 0.3744], ["N", 0.8333, 1.0, 0.3744], ["N", 0.6667, 0.1667, 0.3744], ["N", 0.8333, 0.5, 0.3744], ["N", 0.0, 0.8333, 0.3744], ["N", 1.0, 0.3333, 0.3744], ["H", 0.3333, 1.0, 0.352], ["H", 0.1667, 0.1667, 0.352], ["H", 0.3333, 0.5, 0.352], ["H", 0.5, 0.8333, 0.352], ["H", 0.6667, 0.6667, 0.352], ["H", 0.6667, 0.1667, 0.352], ["H", 0.8333, 0.5, 0.352], ["H", 0.0, 0.8333, 0.352], ["H", 1.0, 0.3333, 0.352], ["Ga", 0.0016, 0.4968, 0.0003], ["Ga", 0.1651, 0.8295, 0.0024], ["Ga", 0.9923, 0.9945, 0.9985], ["Ga", 0.1669, 0.3292, 0.9992], ["Ga", 0.3323, 0.6648, 0.0012], ["Ga", 0.3321, 0.1659, 0.9999], ["Ga", 0.4949, 0.4924, 0.9998], ["Ga", 0.6606, 0.8341, 0.0022], ["Ga", 0.4975, 0.9959, 0.9981], ["Ga", 0.6666, 0.3333, 0.999], ["Ga", 0.837, 0.6631, 0.9978], ["Ga", 0.8351, 0.1674, 0.0018], ["N", 0.1652, 0.6638, 0.0151], ["N", 0.3339, 0.0001, 0.0138], ["N", 0.162, 0.1606, 0.0131], ["N", 0.3308, 0.4961, 0.0141], ["N", 0.4949, 0.8329, 0.0158], ["N", 0.4983, 0.3297, 0.0144], ["N", 0.666, 0.6639, 0.0115], ["N", 0.8318, 0.9982, 0.0151], ["N", 0.6641, 0.1634, 0.0127], ["N", 0.8355, 0.4988, 0.0141], ["N", 0.9972, 0.8316, 0.0137], ["N", 0.003, 0.3317, 0.0149], ["Ga", 0.1664, 0.6659, 0.0574], ["Ga", 0.3343, 0.0006, 0.0568], ["Ga", 0.1657, 0.1657, 0.0564], ["Ga", 0.3327, 0.4993, 0.0569], ["Ga", 0.499, 0.8339, 0.0577], ["Ga", 0.4999, 0.3327, 0.0569], ["Ga", 0.667, 0.6659, 0.0561], ["Ga", 0.834, 0.0002, 0.0574], ["Ga", 0.6656, 0.166, 0.0563], ["Ga", 0.8339, 0.5001, 0.0567], ["Ga", 0.9989, 0.8332, 0.0567], ["Ga", 0.0011, 0.3337, 0.0573], ["N", 0.0, 0.5, 0.0712], ["N", 0.1667, 0.8333, 0.0712], ["N", 0.0, 0.0, 0.0712], ["N", 0.1667, 0.3333, 0.0712], ["N", 0.3333, 0.6667, 0.0712], ["N", 0.3333, 0.1667, 0.0712], ["N", 0.5, 0.5, 0.0712], ["N", 0.6667, 0.8333, 0.0712], ["N", 0.5, 0.0, 0.0712], ["N", 0.6667, 0.3333, 0.0712], ["N", 0.8333, 0.6667, 0.0712], ["N", 0.8333, 0.1667, 0.0712], ["Ga", 0.0, 0.5, 0.1142], ["Ga", 0.1667, 0.8333, 0.1142], ["Ga", 0.0, 0.0, 0.1142], ["Ga", 0.1667, 0.3333, 0.1142], ["Ga", 0.3333, 0.6667, 0.1142], ["Ga", 0.3333, 0.1667, 0.1142], ["Ga", 0.5, 0.5, 0.1142], ["Ga", 0.6667, 0.8333, 0.1142], ["Ga", 0.5, 0.0, 0.1142], ["Ga", 0.6667, 0.3333, 0.1142], ["Ga", 0.8333, 0.6667, 0.1142], ["Ga", 0.8333, 0.1667, 0.1142], ["N", 0.1667, 0.6667, 0.1283], ["N", 0.3333, 1.0, 0.1283], ["N", 0.1667, 0.1667, 0.1283], ["N", 0.3333, 0.5, 0.1283], ["N", 0.5, 0.8333, 0.1283], ["N", 0.5, 0.3333, 0.1283], ["N", 0.6667, 0.6667, 0.1283], ["N", 0.8333, 1.0, 0.1283], ["N", 0.6667, 0.1667, 0.1283], ["N", 0.8333, 0.5, 0.1283], ["N", 0.0, 0.8333, 0.1283], ["N", 1.0, 0.3333, 0.1283], ["Ga", 0.1667, 0.6667, 0.1713], ["Ga", 0.3333, 1.0, 0.1713], ["Ga", 0.1667, 0.1667, 0.1713], ["Ga", 0.3333, 0.5, 0.1713], ["Ga", 0.5, 0.8333, 0.1713], ["Ga", 0.5, 0.3333, 0.1713], ["Ga", 0.6667, 0.6667, 0.1713], ["Ga", 0.8333, 1.0, 0.1713], ["Ga", 0.6667, 0.1667, 0.1713], ["Ga", 0.8333, 0.5, 0.1713], ["Ga", 0.0, 0.8333, 0.1713], ["Ga", 1.0, 0.3333, 0.1713], ["N", 0.0, 0.5, 0.1854], ["N", 0.1667, 0.8333, 0.1854], ["N", 0.0, 0.0, 0.1854], ["N", 0.1667, 0.3333, 0.1854], ["N", 0.3333, 0.6667, 0.1854], ["N", 0.3333, 0.1667, 0.1854], ["N", 0.5, 0.5, 0.1854], ["N", 0.6667, 0.8333, 0.1854], ["N", 0.5, 0.0, 0.1854], ["N", 0.6667, 0.3333, 0.1854], ["N", 0.8333, 0.6667, 0.1854], ["N", 0.8333, 0.1667, 0.1854], ["Ga", 0.0, 0.5, 0.2284], ["Ga", 0.1667, 0.8333, 0.2284], ["Ga", 0.0, 0.0, 0.2284], ["Ga", 0.1667, 0.3333, 0.2284], ["Ga", 0.3333, 0.6667, 0.2284], ["Ga", 0.3333, 0.1667, 0.2284], ["Ga", 0.5, 0.5, 0.2284], ["Ga", 0.6667, 0.8333, 0.2284], ["Ga", 0.5, 0.0, 0.2284], ["Ga", 0.6667, 0.3333, 0.2284], ["Ga", 0.8333, 0.6667, 0.2284], ["Ga", 0.8333, 0.1667, 0.2284], ["N", 0.1667, 0.6667, 0.2425], ["N", 0.3333, 1.0, 0.2425], ["N", 0.1667, 0.1667, 0.2425], ["N", 0.3333, 0.5, 0.2425], ["N", 0.5, 0.8333, 0.2425], ["N", 0.5, 0.3333, 0.2425], ["N", 0.6667, 0.6667, 0.2425], ["N", 0.8333, 1.0, 0.2425], ["N", 0.6667, 0.1667, 0.2425], ["N", 0.8333, 0.5, 0.2425], ["N", 0.0, 0.8333, 0.2425], ["N", 1.0, 0.3333, 0.2425], ["H", 0.3333, 1.0, 0.2649], ["H", 0.1667, 0.1667, 0.2649], ["H", 0.3333, 0.5, 0.2649], ["H", 0.5, 0.8333, 0.2649], ["H", 0.6667, 0.6667, 0.2649], ["H", 0.6667, 0.1667, 0.2649], ["H", 0.8333, 0.5, 0.2649], ["H", 0.0, 0.8333, 0.2649], ["H", 1.0, 0.3333, 0.2649], ["Mg", 0.4134, 0.95, 0.6958], ["Al", 0.0346, 0.3139, 0.7708], ["O", 0.7965, 0.4489, 0.9031], ["O", 0.6846, 0.8476, 0.6565], ["O", 0.3421, 0.3499, 0.7917], ["O", 0.0781, 0.0196, 0.8697], ["Al", 0.3554, 0.5016, 0.7755], ["Al", 0.4271, 0.7966, 0.7838], ["O", 0.7969, 0.2293, 0.8106], ["Al", 0.2034, 0.7394, 0.744], ["O", 0.3052, 0.2323, 0.901], ["O", 0.2025, 0.9494, 0.9142], ["O", 0.4129, 0.1632, 0.7567], ["O", 0.1506, 0.6178, 0.7097], ["O", 0.9986, 0.3462, 0.9083], ["O", 0.5432, 0.2331, 0.8107], ["O", 0.5085, 0.1497, 0.7044], ["O", 0.6629, 0.1237, 0.758], ["O", 0.3476, 0.7803, 0.9092], ["O", 0.5114, 0.8474, 0.7021], ["O", 0.3644, 0.6209, 0.8037], ["O", 0.6544, 0.5521, 0.9165], ["O", 0.6225, 0.1417, 0.8576], ["Al", 0.6521, 0.9612, 0.6777], ["Mg", 0.1761, 0.662, 0.9402], ["O", 0.3483, 0.5397, 0.7048], ["Al", 0.7566, 0.4973, 0.9382], ["O", 0.2627, 0.8039, 0.7826], ["Al", 0.7127, 0.9572, 0.8786], ["Al", 0.3421, 0.5062, 0.6681], ["O", 0.8768, 0.1752, 0.9619], ["Mg", 0.8511, 0.6709, 0.8153], ["O", 0.5215, 0.4039, 0.7043], ["O", 0.906, 0.3939, 0.8541], ["O", 0.2642, 0.3667, 0.8477], ["O", 0.513, 0.5992, 0.8656], ["O", 0.7685, 0.0495, 0.7095], ["Al", 0.69, 0.7465, 0.7697], ["O", 0.4568, 0.9759, 0.9562], ["O", 0.7803, 0.8597, 0.8613], ["Al", 0.4818, 0.829, 0.9412], ["Al", 0.166, 0.7525, 0.8152], ["O", 0.6841, 0.3977, 0.7486], ["Al", 0.484, 0.7018, 0.7234], ["O", 0.8539, 0.1045, 0.86], ["O", 0.4584, 0.458, 0.96], ["O", 0.1641, 0.3105, 0.9572], ["Al", 0.2638, 0.054, 0.7366], ["O", 0.7058, 0.723, 0.8079], ["Al", 0.5101, 0.2777, 0.6813], ["O", 0.1787, 0.1271, 0.7128], ["O", 0.5213, 0.9911, 0.658], ["Al", 0.4415, 0.695, 0.8846], ["O", 0.6006, 0.8533, 0.7665], ["Al", 0.8176, 0.4502, 0.6819], ["O", 0.3183, 0.1546, 0.9585], ["Al", 0.6687, 0.6959, 0.8456], ["O", 0.8151, 0.146, 0.6591], ["Al", 0.5205, 0.222, 0.8501], ["O", 0.8565, 0.7279, 0.6535], ["Al", 0.0075, 0.8496, 0.6723], ["O", 0.838, 0.5066, 0.8024], ["Mg", 0.0145, 0.8414, 0.9388], ["O", 0.271, 0.8226, 0.8474], ["Al", 0.4048, 0.2306, 0.7902], ["O", 0.7897, 0.3121, 0.7058], ["O", 0.036, 0.4855, 0.961], ["O", 0.2182, 0.3302, 0.6565], ["O", 0.5178, 0.578, 0.7581], ["O", 0.5354, 0.8692, 0.8668], ["Al", 0.6204, 0.5242, 0.7319], ["O", 0.6469, 0.887, 0.9644], ["Al", 0.1036, 0.9835, 0.8008], ["Al", 0.9521, 0.4539, 0.8911], ["O", 0.7485, 0.0052, 0.9137], ["O", 0.9496, 0.4097, 0.7705], ["O", 0.6658, 0.3621, 0.6579], ["Al", 0.694, 0.5014, 0.8823], ["Al", 0.7506, 0.0146, 0.7489], ["O", 0.3516, 0.702, 0.7481], ["Al", 0.811, 0.003, 0.9472], ["O", 0.1405, 0.8008, 0.6602], ["O", 0.8318, 0.9033, 0.7528], ["Al", 0.2298, 0.5125, 0.8314], ["O", 0.103, 0.3457, 0.8079], ["Al", 0.6341, 0.234, 0.7327], ["O", 0.1176, 0.0012, 0.762], ["Al", 0.2235, 0.7209, 0.88], ["Al", 0.0004, 0.0219, 0.7379], ["Al", 0.4563, 0.96, 0.8489], ["O", 0.9519, 0.1526, 0.7525], ["O", 0.2624, 0.1232, 0.8136], ["O", 0.5074, 0.9611, 0.81], ["Al", 0.7994, 0.2154, 0.8487], ["O", 0.6756, 0.3547, 0.9602], ["Mg", 0.6788, 0.6798, 0.6741], ["Al", 0.3826, 0.3971, 0.8768], ["O", 0.0705, 0.6317, 0.8997], ["Al", 0.5174, 0.5729, 0.9295], ["O", 0.0522, 0.3283, 0.7001], ["O", 0.7712, 0.6182, 0.8545], ["O", 0.9721, 0.5087, 0.6584], ["Al", 0.1383, 0.6405, 0.6724], ["O", 0.3618, 0.4643, 0.911], ["O", 0.8249, 0.5865, 0.7019], ["O", 0.5022, 0.5479, 0.6529], ["Al", 0.8565, 0.5043, 0.7644], ["O", 0.1687, 0.8325, 0.9617], ["O", 0.2748, 0.6019, 0.8664], ["Al", 0.1956, 0.1748, 0.6753], ["O", 0.7763, 0.6474, 0.7563], ["O", 0.2603, 0.9007, 0.7239], ["O", 0.1985, 0.422, 0.7538], ["Al", 0.8767, 0.2205, 0.6947], ["Al", 0.2358, 0.0641, 0.8848], ["O", 0.1048, 0.5736, 0.8214], ["O", 0.0173, 0.0704, 0.8155], ["O", 0.0126, 0.6662, 0.7498], ["Al", 0.943, 0.0126, 0.851], ["Al", 0.1908, 0.2464, 0.818], ["O", 0.9773, 0.8718, 0.7095], ["O", 0.9414, 0.9577, 0.958], ["Al", 0.908, 0.7151, 0.7292], ["O", 0.3532, 0.1869, 0.6594], ["O", 0.5425, 0.7334, 0.9183], ["O", 0.6346, 0.6859, 0.7138], ["Al", 0.6249, 0.1346, 0.796], ["O", 0.5331, 0.3679, 0.8673], ["O", 0.0632, 0.0192, 0.6565], ["O", 0.8668, 0.6568, 0.957], ["Al", 0.3079, 0.3066, 0.9373], ["Al", 0.9337, 0.426, 0.8125], ["O", 0.3465, 0.6866, 0.9616], ["O", 0.3769, 0.0705, 0.8634], ["Al", 0.1776, 0.4729, 0.7187], ["Al", 0.0163, 0.3286, 0.9447], ["O", 0.2694, 0.6135, 0.6542], ["Al", 0.3085, 0.9936, 0.9455], ["O", 0.047, 0.8149, 0.8131]]}, "definitions": "The barrier for holes is the channel's valence edge less the insulator's, and that for electrons is the insulator's conduction edge less the channel's. By our own rule, the glass's valence edge passes over one filled level for every 20 anions, which in oxides usually puts it 0.2 to 0.7 eV under the highest, and with nitrogen can put it further. Its conduction edge passes over up to as many empty levels that are spread over fewer than ten atoms.", "run_times": ["r²SCAN and HSE06 on the channel's crystal (4 atoms): 11 s on 16 vCPUs (Intel Xeon).", "melt, quench and vibrations of the glass with PET-MAD, 6 runs (125 atoms): 3,907 to 4,171 s each on 4 vCPUs (AMD EPYC).", "r²SCAN relaxation of the glass in the DFT code, 6 runs (125 atoms): 93 to 195 s each on 16 vCPUs (AMD EPYC).", "levels of the glass in the DFT code, once with HSE06 and twice with dielectric-dependent PBE0, 6 runs (125 atoms): 194 to 330 s each on 16 vCPUs (AMD EPYC).", "melt and quench of the insulator on the channel with PET-MAD, 10 runs (307 atoms): 733 to 1,926 s each on 16 vCPUs (AMD EPYC, Intel Xeon).", "r²SCAN relaxation of the stack in the DFT code, 10 runs (397 atoms): 263 to 582 s each on 16 vCPUs (AMD EPYC, Intel Xeon)."]}